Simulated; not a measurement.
{"formula": "WB4", "space_group": "P6_3/mmc", "property": "relaxed structure and ground state", "method": {"name": "r²SCAN0", "program": "dft", "in_general": "The crystal is relaxed with density functional theory in a plane-wave PAW code, using r²SCAN0, a hybrid of r²SCAN with a quarter of exact exchange, with spin. DFT starts from a learned potential's guess (PET-MAD or PET-OMat) where that lies near the starting structure, and from the starting structure too where the guess goes far. A few collinear magnetic orders are tried wherever a moment survives, and the relaxation keeps the starting symmetry unless such an order lowers it. All this is at 0 K, for perfectly ordered crystals, without zero-point energy, spin–orbit coupling, a Hubbard U or long-range dispersion forces. Here r²SCAN relaxes each crystal first and searches its magnetic orders. r²SCAN0 then relaxes it again on a coarser k-mesh, and its energy is corrected to the usual mesh by the change that r²SCAN shows between the two. In HSE06, where we tested it, that leaves an error of about 2 meV per atom in an insulator, and up to 20 in a metal. Where both functionals give a crystal no moments and a gap of over 0.15 eV, and r²SCAN shows that the coarser mesh displaces its structure, that is corrected in the same way.", "caveats": ["Two compounds called WB₄ have this group. This is the stoichiometric one, made under high pressure, and a model of the usual one, which is about WB₄.₂, is calculated apart."]}, "notes": ["r²SCAN0 began from r²SCAN's result, and ran on a coarser k-mesh. Its energy is corrected to the usual mesh by the change that r²SCAN shows between the two, which in a metal leaves it uncertain by 5 to 20 meV per atom."], "values": {"volume_Å3_per_atom": 8.15, "density_g_per_cm3": 9.25, "formation_energy_eV_per_atom": -0.243, "band_gap_eV": 0.0, "magnetic_order": "none"}, "structure": {"cell": {"a": 2.938, "c": 10.9}, "sites": [["W", "2c", "1/3", "2/3", 0.25], ["B", "4f", "1/3", "2/3", 0.0463], ["B", "4f", "1/3", "2/3", 0.6116]], "relaxed_in": "r²SCAN0", "starting_structure": "a calculated one from the Open Quantum Materials Database", "before_relaxation": {"space_group": "P6_3/mmc", "cell": {"a": 2.951, "c": 10.999}, "sites": [["W", "2c", "1/3", "2/3", 0.25], ["B", "4f", "1/3", "2/3", 0.0454], ["B", "4f", "1/3", "2/3", 0.6109]]}}, "notes_on_the_results": {"notes": ["Relaxed WB₄: space group P6_3/mmc, 10 atoms in the primitive cell, 8.15 Å³ per atom, 9.25 g/cm³", "Neighbours: W has 8 B (2 at 2.22 and 6 at 2.27 Å) and 6 W at 2.94 Å. B1 has 7 B (1 at 1.72, 3 at 1.84 and 3 at 1.97 Å) and 1 W at 2.22 Å. B2 has 4 B (1 at 1.72 and 3 at 1.84 Å) and 3 W at 2.27 Å.", "Formation energy: −0.243 eV per atom, from bcc W (space group Im-3m) and α-rhombohedral B (space group R-3m).", "Magnetism: no moments. No lower state with moments came from a search in r²SCAN, or from a start with high spins in r²SCAN0.", "r²SCAN had relaxed the crystal to 8.26 Å³ per atom.", "Band gap (r²SCAN0): none, so it is a metal."]}, "run_times": {"this_calculation": ["The learned potential PET-MAD, first guess at the structure, which DFT may not use (10 atoms): 15 s on 4 vCPUs (AMD EPYC).", "r²SCAN single point, 6 runs (10 atoms): from 3 s (243 k-points) to 10 s (576 k-points, spin-polarised, light settings) on 4 vCPUs (AMD EPYC), summing to 35 s.", "r²SCAN relaxation (10 atoms, 676 k-points, 7 steps): 12 s on 4 vCPUs (AMD EPYC).", "r²SCAN0 single point, 3 runs (10 atoms, 243 k-points): from 31 s to 2.2 min (spin-polarised) on 16 vCPUs, summing to 4.3 min.", "r²SCAN0 relaxation (10 atoms, 243 k-points, 9 steps): 2.8 min on 16 vCPUs (AMD EPYC).", "Together these used 1.9 vCPU-hours."]}}